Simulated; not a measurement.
{"formula": "CaRu4B4", "space_group": "P4_2/nmc", "property": "electric field gradients and quadrupole couplings", "method": {"name": "r²SCAN", "program": "dft", "known_error": "In our tests on 74 crystals, 83 quadrupole couplings of various elements lay typically 10% from the measured ones, and within 25% four times in five, though small ones can be far off."}, "notes": ["The gradients are for atoms at rest. Vzz is the tensor's principal value of largest size. A coupling is the size of eQVzz/h, for the isotope's tabulated quadrupole moment Q (Stone, IAEA, INDC(NDS)-0833, 2021)."], "caution": "Some of these results are doubtful; see the notes after them.", "structure": {"origin_choice": 2, "cell": {"a": 5.373, "c": 7.215}, "sites": [["Ca", "2a", 0.75, 0.25, 0.75], ["Ru", "8g", 0.25, 0.5051, 0.6091], ["B", "8g", 0.25, 0.0742, 0.9008]], "relaxed_in": "r²SCAN", "starting_structure": "a calculated one from the Alexandria database"}, "values": {"sites": {"Ca": {"Vzz_1e21_V_per_m2": -0.87, "asymmetry": 0.0, "isotope": "43Ca", "quadrupole_coupling_size_MHz": 0.862, "highest_NQR_line_MHz": 0.185}, "Ru": {"Vzz_1e21_V_per_m2": -9.75, "asymmetry": 0.01, "isotope": "101Ru", "quadrupole_coupling_size_MHz": 108, "highest_NQR_line_MHz": 32.5}, "B": {"Vzz_1e21_V_per_m2": 0.56, "asymmetry": 0.65, "Vzz_axis": "at 36° to its shortest bond (to B)", "isotope": "11B", "quadrupole_coupling_size_MHz": 0.545, "highest_NQR_line_MHz": 0.291}}}, "ground_state": {"method": "r²SCAN", "program": "dft", "energy_above_hull_meV_per_atom": 87, "magnetic_order": "none"}, "notes_on_the_results": {"notes": ["By Löwdin's projections, B's p orbital along the axis of Vzz holds 0.79 electrons, and the two across it 0.86 each on average. These counts move charge from anions to cations, so they compare only between sites with like neighbours, and to about 0.03 electron. In our tests an imbalance of under 0.2 electron followed the gradient poorly.", "At Ca and Ru, a coarser mesh of k-points may change the gradient by up to a quarter, or by 0.04 × 10²¹ V/m² where it is small.", "The remaining notes are on the crystal's structure and ground state.", "Another structure of this formula, one from Alexandria in space group P4_2/n, lies 69 meV per atom below the crystal."]}, "run_times": {"this_property": ["r²SCAN single point with electric field gradients, 2 runs (18 atoms): 11 s (567 k-points) and 20 s (864 k-points) on 16 vCPUs (Intel Xeon).", "r²SCAN single point (18 atoms, 567 k-points): 13 s on 16 vCPUs (Intel Xeon).", "Together these used 12 vCPU-minutes."]}}